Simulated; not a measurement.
{"series": "Exchange of hydroxide, oxide or water for H₂O₂, to give M(VI) with 3 × peroxide, at a net charge of 0", "what_changes": "the element M", "about": "These values are gathered from the members' own records, and the series may have further members that aren't given here. A pair of members is compared in the methods that have both. The methods disagree on it if two put it in opposite orders, each by more than any stated margin, and it's otherwise too close to tell if one is within that margin. Signs are counted likewise. A percentage is null where the mean size is within the margin. Agreement between methods doesn't show that they're right.", "quantities": [{"quantity": "log₁₀ K of exchange, with 12 outer waters", "methods_and_checks": ["Single points in def2-TZVPD and SMD water, with any CCSD(T) in a local approximation (DLPNO) and near its basis limit, on B3LYP-D4's structures and vibrations of the lowest forms that a learned potential proposed, at 25 °C. Any CCSD(T) has ωB97M-V's outer waters. All methods share their arrangements, which scatter by about 6 kJ/mol a solute, so small differences between members may be chance. We found too few measured constants of this sort to check it. As a rough guide, this is the check of our binding constants. Against 553 binding constants that were measured, or follow from measured constants, ωB97M-V's values with 12 outer waters were 2.5 powers of ten off on average (50% of their mean size), with a mean error of +1.8.", {"for": ["Mo"], "about": "The local approximation can err more for a metal's oxo ions than for other species. On seven such reactions it was within 0.04 eV of canonical CCSD(T) for four, and off by 1.0, 2.2 and 2.3 powers of ten for the rest, the last being for HMnO₄'s pKa with no outer waters, which it puts at −2.0 against the canonical −4.3 (about 50% off)."}], "members": [{"member": "Mo", "note": "[MoO(O₂)₂(H₂O)₂] + H₂O₂ ⇌ [MoO(H₂O₂)(O₂)₂(H₂O)] + H₂O.", "ωB97M-V": -2.7, "PBE0-D3(BJ)": -1.9, "r²SCAN-D4": -2.5, "CCSD(T)": -3.1}, {"member": "Ru", "note": "[RuO(HO₂)(O₂)(OH)(H₂O)₂] + H₂O₂ ⇌ [RuO(HO₂)₂(O₂)(H₂O)] + 2 H₂O. For a cluster of [RuO(HO₂)(O₂)(OH)(H₂O)₂]: Its O₂ has a spin population of 1.0 in ωB97M-V, and so is largely a radical. The centre's oxidation state is only formal. For a cluster of [RuO(HO₂)₂(O₂)(H₂O)]: Its O₂ has a spin population of 1.0 in ωB97M-V, and so is largely a radical. The centre's oxidation state is only formal. Its record lists a doubt.", "ωB97M-V": 2.1, "PBE0-D3(BJ)": 6.5, "r²SCAN-D4": 5.7}, {"member": "W", "note": "[WO(O₂)₂(H₂O)₂] + H₂O₂ ⇌ [WO(H₂O₂)(O₂)₂(H₂O)] + H₂O. Its record lists a doubt.", "ωB97M-V": -3.1, "PBE0-D3(BJ)": -2.5, "r²SCAN-D4": -2.5}], "agreement": {"margin": 0.5, "all methods": {"on_each_member's_sign": {"agree": 3, "disagree": 0}, "on_each_pair's_order": {"agree": 2, "disagree": 0, "too_close_to_tell": 1}}, "PBE0-D3(BJ) against ωB97M-V": {"on_each_member's_sign": {"agree": 3, "disagree": 0}, "on_each_pair's_order": {"agree": 2, "disagree": 0, "too_close_to_tell": 1}, "mean_difference": 1.93, "mean_absolute_difference_as_percent_of_the_mean_size": 73.4, "mean_absolute_difference_in_changes_between_members_as_percent_of_their_mean_size": 73.1}, "r²SCAN-D4 against ωB97M-V": {"on_each_member's_sign": {"agree": 3, "disagree": 0}, "on_each_pair's_order": {"agree": 2, "disagree": 0, "too_close_to_tell": 1}, "mean_difference": 1.47, "mean_absolute_difference_as_percent_of_the_mean_size": 55.7, "mean_absolute_difference_in_changes_between_members_as_percent_of_their_mean_size": 65.4}}}, {"quantity": "log₁₀ K of exchange, with no outer waters", "methods_and_checks": ["Single points in def2-TZVPD and SMD water, with any CCSD(T) in a local approximation (DLPNO) and near its basis limit, on B3LYP-D4's structures and vibrations of the lowest forms that a learned potential proposed, at 25 °C. Each species' form was chosen by ωB97M-V, allowing for outer waters, and so needn't be its lowest without them, or in another method. We found too few measured constants of this sort to check it. As a rough guide, this is the check of our binding constants. Against 553 binding constants that were measured, or follow from measured constants, ωB97M-V's values with no outer waters were 9.3 powers of ten off on average (185% of their mean size), with a mean error of +9.3.", {"for": ["Mo"], "about": "The local approximation can err more for a metal's oxo ions than for other species. On seven such reactions it was within 0.04 eV of canonical CCSD(T) for four, and off by 1.0, 2.2 and 2.3 powers of ten for the rest, the last being for HMnO₄'s pKa with no outer waters, which it puts at −2.0 against the canonical −4.3 (about 50% off)."}], "members": [{"member": "Mo", "note": "[MoO(O₂)₂(H₂O)₂] + H₂O₂ ⇌ [MoO(H₂O₂)(O₂)₂(H₂O)] + H₂O.", "ωB97M-V": -3.1, "PBE0-D3(BJ)": -2.5, "r²SCAN-D4": -2.8, "LC-ωPBE-D3(BJ)": -3.0, "CCSD(T)": -3.5}, {"member": "Ru", "note": "[RuO(HO₂)(O₂)(OH)(H₂O)] + H₂O₂ ⇌ [RuO(HO₂)₂(O₂)(H₂O)] + H₂O. For [RuO(HO₂)(O₂)(OH)(H₂O)]: Its O₂ has a spin population of 1.0 in ωB97M-V, and so is largely a radical. The centre's oxidation state is only formal. For [RuO(HO₂)₂(O₂)(H₂O)]: Its O₂ has a spin population of 1.0 in ωB97M-V, and so is largely a radical. The centre's oxidation state is only formal. Its record lists a doubt.", "ωB97M-V": 0.7, "PBE0-D3(BJ)": 1.8, "r²SCAN-D4": 3.1, "LC-ωPBE-D3(BJ)": 0.6}, {"member": "W", "note": "[WO(O₂)₂(H₂O)₂] + H₂O₂ ⇌ [WO(H₂O₂)(O₂)₂(H₂O)] + H₂O. Its record lists a doubt.", "ωB97M-V": -4.0, "PBE0-D3(BJ)": -3.5, "r²SCAN-D4": -3.5, "LC-ωPBE-D3(BJ)": -4.2}], "agreement": {"margin": 0.5, "all methods": {"on_each_member's_sign": {"agree": 3, "disagree": 0}, "on_each_pair's_order": {"agree": 3, "disagree": 0}}, "PBE0-D3(BJ) against ωB97M-V": {"on_each_member's_sign": {"agree": 3, "disagree": 0}, "on_each_pair's_order": {"agree": 3, "disagree": 0}, "mean_difference": 0.733, "mean_absolute_difference_as_percent_of_the_mean_size": 28.2, "mean_absolute_difference_in_changes_between_members_as_percent_of_their_mean_size": 12.8}, "r²SCAN-D4 against ωB97M-V": {"on_each_member's_sign": {"agree": 3, "disagree": 0}, "on_each_pair's_order": {"agree": 3, "disagree": 0}, "mean_difference": 1.07, "mean_absolute_difference_as_percent_of_the_mean_size": 41.0, "mean_absolute_difference_in_changes_between_members_as_percent_of_their_mean_size": 44.7}, "LC-ωPBE-D3(BJ) against ωB97M-V": {"on_each_member's_sign": {"agree": 3, "disagree": 0}, "on_each_pair's_order": {"agree": 3, "disagree": 0}, "mean_difference": -0.0667, "mean_absolute_difference_as_percent_of_the_mean_size": 5.1, "mean_absolute_difference_in_changes_between_members_as_percent_of_their_mean_size": 6.4}}}, {"quantity": "the product's shortest bond from the centre to that ligand, in Å", "methods_and_checks": ["B3LYP-D4 in C-PCM water, with no outer waters. Each species' form was chosen by ωB97M-V, allowing for outer waters, and so needn't be its lowest without them, or in another method."], "members": [{"member": "Mo", "note": "In [MoO(H₂O₂)(O₂)₂(H₂O)].", "B3LYP-D4": 1.93}, {"member": "Ru", "note": "In [RuO(HO₂)₂(O₂)(H₂O)]. For [RuO(HO₂)₂(O₂)(H₂O)]: Its O₂ has a spin population of 1.0 in ωB97M-V, and so is largely a radical. The centre's oxidation state is only formal.", "B3LYP-D4": 1.869}, {"member": "W", "note": "In [WO(H₂O₂)(O₂)₂(H₂O)].", "B3LYP-D4": 1.937}]}]}